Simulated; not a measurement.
{"formula": "BiPdScSe3", "space_group": "P2_1/m", "property": "refractive index and optical absorption", "method": {"name": "r²SCAN with spin–orbit coupling, by independent particles, with the shift that would give HSE06's gap without the coupling, and without excitons, local fields or phonons", "program": "dft"}, "notes": ["Optical spectrum by independent particles, in the DFT code with r²SCAN and spin–orbit coupling, on the structure that r²SCAN+rVV10 relaxed, without excitons, local fields or phonons. Each transition is smeared by 0.1 eV, which limits how well an onset is placed.", "The remaining notes are on the crystal's structure and ground state.", "The ground state's two gaps alone don't show whether spin–orbit coupling has inverted the bands.", "Without spin–orbit coupling, the gap in r²SCAN+rVV10 of a compound of Pb, Bi or Po can be far wider than the real one, as it is in PbTe and Bi₂Te₃."], "caution": "Some of these results are doubtful; see the notes after them.", "values": {"refractive_index_at_589_nm": null, "onset_of_direct_absorption_at_1_per_μm_eV": null}, "structure": {"cell": {"a": 7.681, "b": 3.87, "c": 9.382, "beta": 101.19}, "sites": [["Bi", "2e", 0.1581, 0.25, 0.3144], ["Pd", "2e", 0.0842, 0.25, 0.6026], ["Sc", "2e", 0.6569, 0.25, 0.1525], ["Se", "2e", 0.0999, 0.25, 0.8751], ["Se", "2e", 0.587, 0.25, 0.8563], ["Se", "2e", 0.6967, 0.25, 0.4516]], "relaxed_in": "r²SCAN+rVV10", "starting_structure": "a calculated one from the Open Quantum Materials Database"}, "ground_state": {"method": "r²SCAN+rVV10", "program": "dft", "energy_above_hull_meV_per_atom": 92, "magnetic_order": "none"}, "notes_on_the_results": {"notes": ["Since the unshifted direct gap with the coupling is so narrow, none of the figures in these notes is given as a value.", "Every transition is moved up by 0.34 eV, which without the coupling would make the least direct gap 0.52 eV, as in HSE06. The coupling narrows r²SCAN's least direct gap by 0.09 eV, to 0.10 eV, which the shift makes 0.44 eV. It narrows r²SCAN's band gap by 0.09 eV, and the same change turns the 0.52 eV in HSE06 into 0.44 eV.", "Averaged over polarisations, absorption reaches 1 per μm (10⁴ cm⁻¹) at 0.62 eV, which is 0.18 eV above the band gap of 0.44 eV, and 10 per μm at 1.34 eV. At 589 nm (2.10 eV) it is 38 per μm.", "Some polarisation reaches 1 per μm at 0.46 eV, and at 0.72 eV all of them do, a spread of 0.26 eV. The first polarisation lies along b and the last at 48° from a, 90° apart.", "Up to 7 eV, the mean ε₂, smoothed by 0.1 eV, has peaks of 14 at 2.0 eV and 17 at 2.9 eV.", "With the ions held, the mean permittivity is 17.12 in the static limit, for a long-wave index of 4.14 and a birefringence of 0.472. At 589 nm the mean refractive index is 3.99 (3.75 at 4° from a, 4.12 nearly perpendicular to the ab plane and 4.11 along b), with a birefringence of 0.372. That photon's energy lies above the direct gap, so the index there is the real part of a complex one, and can change fast with the wavelength. The mean index doesn't rise from 656 nm to 486, where it is 4.35 and 3.88, so it has no Abbe number.", "Sunlight (AM1.5G) offers 66.8 mA/cm² above the band gap of 0.44 eV, of which a film 500 nm thick on a mirror, with no reflection at its front, absorbs 63.5. With only the radiative loss of a perfect absorber with that gap, the film's efficiency would be 10.9%.", "Without the coupling, by the same functional and shift, absorption would reach 1 per μm at 0.80 eV, which is 0.28 eV above its band gap of 0.52 eV; the spread between polarisations would be 0.10 eV; at 589 nm the absorption would be 19 per μm and the index 4.75; the film's efficiency would be 13.6%.", "Local fields would lower the index and the absorption most for light polarised perpendicular to its layers. The shift exceeds the unshifted direct gap with the coupling, so the strength of the absorption near the edge is uncertain. With the coupling the unshifted direct gap is under 0.15 eV. In this sum one k-point at so narrow a gap stands for its whole cell of the mesh, or is missed, so the absorption near the edge and the permittivity can be out several times over."], "on_the_method": {"known_error": "Our tests don't cover a spectrum that fails its checks."}}, "run_times": {"this_property": ["r²SCAN single point, 2 runs (12 atoms): 24 s (36 k-points) and 37 s (140 k-points) on 4 vCPUs (Intel Xeon).", "r²SCAN single point with band energies (12 atoms, 80 k-points, bands at 143 k-points): 10 s on 16 vCPUs (AMD EPYC).", "r²SCAN single point with band energies (12 atoms, 80 k-points, bands at 5 k-points): 28 s on 4 vCPUs (Intel Xeon).", "HSE06 single point with band energies, 2 runs (12 atoms, 70 k-points): 24 s (bands at 5 k-points) and 73 s (bands at 7 k-points) on 16 vCPUs.", "HSE06 single point (12 atoms, 70 k-points): 20 s on 16 vCPUs (AMD EPYC).", "r²SCAN+SOC single point with band energies (12 atoms, 60 k-points, with a search for the band edges over many further k-points): 27 s on 16 vCPUs (Intel Xeon).", "r²SCAN+SOC ground state and band symmetries (12 atoms, 128 k-points): 4.3 min on 16 vCPUs (Intel Xeon).", "r²SCAN+SOC single point with independent-particle optics (12 atoms, 120 k-points, 960-point k-mesh for the optics, 328 bands): 12 min on 16 vCPUs (Intel Xeon).", "r²SCAN single point with independent-particle optics (12 atoms, 120 k-points, 960-point k-mesh for the optics, 164 bands): 43 s on 16 vCPUs (AMD EPYC).", "r²SCAN single point with independent-particle optics (12 atoms, 120 k-points, 60-point k-mesh for the optics, 164 bands, k·p interpolation between the k-points): 2.9 min on 4 vCPUs (Intel Xeon).", "Together these used 5.5 vCPU-hours."]}}